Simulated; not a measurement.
{"formula": "La2MgGa", "space_group": "P4/mmm", "property": "electric field gradients and quadrupole couplings", "method": {"name": "r²SCAN", "program": "dft", "known_error": "In our tests on 74 crystals, 83 quadrupole couplings of various elements lay typically 10% from the measured ones, and within 25% four times in five, though small ones can be far off."}, "notes": ["The gradients are for atoms at rest. Vzz is the tensor's principal value of largest size. A coupling is the size of eQVzz/h, for the isotope's tabulated quadrupole moment Q (Stone, IAEA, INDC(NDS)-0833, 2021)."], "caution": "Some of these results are doubtful; see the notes after them.", "values": {"sites": {"La": {"Vzz_1e21_V_per_m2": 6.43, "asymmetry": 0.37, "isotope": "139La", "quadrupole_coupling_size_MHz": 32.0, "highest_NQR_line_MHz": 6.76}, "Mg": {"Vzz_1e21_V_per_m2": -0.41, "asymmetry": 0.0, "isotope": "25Mg", "quadrupole_coupling_size_MHz": 1.95, "highest_NQR_line_MHz": 0.586}, "Ga": {"Vzz_1e21_V_per_m2": 0.89, "asymmetry": 0.0, "Vzz_axis": "along c", "isotope": "69Ga", "quadrupole_coupling_size_MHz": 3.69, "highest_NQR_line_MHz": 1.85}}}, "structure": {"cell": {"a": 5.418, "c": 3.915}, "sites": [["La", "2e", 0, 0.5, 0.5], ["Mg", "1a", 0, 0, 0], ["Ga", "1c", 0.5, 0.5, 0]], "relaxed_in": "r²SCAN", "starting_structure": "a calculated one from the Alexandria database"}, "ground_state": {"method": "r²SCAN", "program": "dft", "energy_above_hull_meV_per_atom": 73, "magnetic_order": "none"}, "notes_on_the_results": {"notes": ["By Löwdin's projections, Ga's p orbital along the axis of Vzz holds 0.72 electrons, and the two across it 0.84 each on average. These counts move charge from anions to cations, so they compare only between sites with like neighbours, and to about 0.03 electron. In our tests an imbalance of under 0.2 electron followed the gradient poorly.", "At La and Mg, a coarser mesh of k-points may change the gradient by up to a quarter, or by 0.04 × 10²¹ V/m² where it is small.", "The remaining notes are on the crystal's structure and ground state.", "The crystal lies 73 meV per atom above another structure of this formula, one built by analogy with a form of Ba₂MgGa, in space group Cmcm."]}, "run_times": {"this_property": ["r²SCAN single point with electric field gradients (4 atoms, 8,550 k-points): 21 s on 16 vCPUs (Intel Xeon).", "r²SCAN single point with electric field gradients (4 atoms, 3,388 k-points): 37 s on 4 vCPUs (Intel Xeon).", "r²SCAN single point (4 atoms, 1,782 k-points): 18 s on 4 vCPUs (Intel Xeon).", "Together these used 9.3 vCPU-minutes."]}}